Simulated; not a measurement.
{"formula": "WMnB", "space_group": "Pnma", "property": "electric field gradients and quadrupole couplings", "method": {"name": "r²SCAN", "program": "dft", "known_error": "In our tests on 74 crystals, none a known magnet or with a U, 83 quadrupole couplings lay typically 10% from the measured ones, but small ones can be far off, and in four salts with nearly degenerate d orbitals Fe's Mössbauer splittings were mostly 1.6 to 3 times too large."}, "notes": ["The gradients are for atoms at rest. Vzz is the tensor's principal value of largest size. A coupling is the size of eQVzz/h, for the isotope's tabulated quadrupole moment Q (Stone, IAEA, INDC(NDS)-0833, 2021).", "Spin–orbit coupling is left out, which can move the gradients at and beside W. In our tests it moved some heavy elements' by next to nothing, and Bi's in Bi₂Se₃ by over half.", "We haven't compared a gradient at W with measurement, so the known error doesn't cover it.", "The gradients are those of the magnetic state, whose order, uneven filling of the orbitals or slight distortion can give a site a gradient or an asymmetry that the structure's symmetry forbids. Where it makes a site's atoms differ, the largest is given. An NQR line leaves out the hyperfine field of that order, which would split it.", "The remaining notes are on the crystal's structure and ground state.", "r²SCAN can give a metal moments that are too large, or that the real one lacks, and can choose the wrong order."], "caution": "Some of these results are doubtful; see the notes after them.", "values": {"sites": {"W": {"Vzz_1e21_V_per_m2": -5.09, "asymmetry": 0.27}, "Mn": {"Vzz_1e21_V_per_m2": 1.39, "asymmetry": 0.67, "isotope": "55Mn", "quadrupole_coupling_size_MHz": 11.1, "highest_NQR_line_MHz": 3.11}, "B": {"Vzz_1e21_V_per_m2": 0.29, "asymmetry": 0.1, "Vzz_axis": "at 74° to its shortest bond (to Mn)", "isotope": "11B", "quadrupole_coupling_size_MHz": 0.281, "highest_NQR_line_MHz": 0.141}}}, "structure": {"cell": {"a": 5.826, "b": 3.157, "c": 6.937}, "sites": [["W", "4c", 0.0313, 0.25, 0.1727], ["Mn", "4c", 0.1418, 0.25, 0.5582], ["B", "4c", 0.2646, 0.25, 0.8648]], "relaxed_in": "r²SCAN", "starting_structure": "a calculated one from the Alexandria database"}, "ground_state": {"method": "r²SCAN", "program": "dft", "energy_above_hull_meV_per_atom": 4, "magnetic_order": "ferromagnetic"}, "notes_on_the_results": {"notes": ["Among the atoms of B, Vzz lies along 2 different directions.", "By Löwdin's projections, B's p orbital along the axis of Vzz holds 0.96 electrons, and the two across it 0.97 each on average. These counts move charge from anions to cations, so they compare only between sites with like neighbours, and to about 0.03 electron. In our tests an imbalance of under 0.2 electron followed the gradient poorly.", "At W and Mn, a coarser mesh of k-points may change the gradient by up to a quarter, or by 0.04 × 10²¹ V/m² where it is small.", "The remaining notes are on the crystal's structure and ground state.", "Learned potentials relaxed some other structures of this formula and put them higher, and DFT didn't calculate them, so one may still be lower."]}, "run_times": {"this_property": ["r²SCAN single point with electric field gradients, 2 runs (12 atoms, spin-polarised): 30 s (660 k-points) and 65 s (1,456 k-points) on 16 vCPUs (AMD EPYC).", "r²SCAN single point (12 atoms, 660 k-points, spin-polarised): 37 s on 16 vCPUs (AMD EPYC).", "Together these used 35 vCPU-minutes."]}}